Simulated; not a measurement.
{"formula": "Li4Mg2HgGa", "space_group": "P-4m2", "property": "relaxed structure and formation energy", "method": {"name": "r²SCAN", "program": "our DFT code", "known_error": "On alloys and other crystals with few anions or none in our tests, it missed measured formation enthalpies by 0.05 eV per atom and volumes by 1.5% on average. Its competing phases and elements may have used any of our builds. Put on one zero, their energies agreed within 0.13 meV per atom in nine of ten, but about one magnetic run in fifty ended in another state."}, "notes": ["A learned potential took the relaxation's first steps, and DFT finished it. No distortion of lower symmetry was looked for, except any that an order of spins or orbitals brings, so the crystal may be unstable against one.", "The values with spin–orbit coupling rest on a further run, with no atom moved. All the others leave it out. In our tests on six compounds, our DFT code and VASP differed by 0.01 eV per atom on average in the coupling's effect on the formation energy.", "The hull is built from a list of measured and predicted phases of these elements, in the same method. Most of those were relaxed by a learned potential and then loosely by DFT, which in a few left the potential's cell as it was.", "The states at the Fermi level are averaged over about 0.1 eV.", "A label such as Li1 counts that element's sites, in the structure's order.", "Our list of phases has no other structure of this formula, so none was compared."], "values": {"formation_energy_eV_per_atom": -0.273, "energy_above_hull_meV_per_atom": 7, "cohesive_energy_eV_per_atom": 1.9, "band_gap_eV": 0.0, "states_at_fermi_level_per_eV_per_atom": 0.29, "unenhanced_sommerfeld_coefficient_mJ_per_K2_per_mol_of_atoms": 0.68, "density_g_per_cm3": 4.07, "volume_Å3_per_atom": 17.68, "magnetic_order": "none", "formation_energy_with_spin_orbit_eV_per_atom": -0.291, "band_gap_with_spin_orbit_eV": 0.0, "states_at_fermi_level_with_spin_orbit_per_eV_per_atom": 0.29, "dimensions_of_bonding": 3, "is_polar": false, "nearest_neighbours_Å": {"Li–Li": 2.81, "Li–Mg": 2.81, "Mg–Ga": 2.81, "Li–Hg": 2.87}, "neighbours": {"Li1": "4 Li at 2.87 Å, 4 Mg at 2.88 Å, 4 Hg at 3.28 Å and 2 Ga at 3.29 Å", "Li2": "4 Mg at 2.81 Å, 4 Li at 2.81 Å, 4 Ga at 3.28 Å and 2 Hg at 3.29 Å", "Li3": "4 Li (2 at 2.81 and 2 at 2.87 Å), 2 Ga at 2.81 Å, 2 Hg at 2.87 Å and 5 Mg (1 at 3.19 and 4 at 3.28 Å)", "Mg": "9 Li at 2.81 to 3.28 Å, 2 Ga at 2.81 Å and 2 Hg at 2.88 Å", "Hg": "10 Li (4 at 2.87, 4 at 3.28 and 2 at 3.29 Å) and 4 Mg at 2.88 Å", "Ga": "4 Mg at 2.81 Å and 10 Li (4 at 2.81, 4 at 3.28 and 2 at 3.29 Å)"}, "lowest_mixture_of_other_formulas": [{"formula": "Li2MgGa", "space_group": "P-43m", "share_of_atoms": 0.5, "formation_energy_eV_per_atom": -0.259, "structure_is_by_analogy": true}, {"formula": "Li2MgHg", "space_group": "P-43m", "share_of_atoms": 0.5, "formation_energy_eV_per_atom": -0.301, "structure_is_by_analogy": true}], "energy_above_that_mixture_meV_per_atom": 7}, "structure": {"cell": {"a": 4.633, "c": 6.589}, "sites": [["Li", "1a", 0, 0, 0], ["Li", "1c", 0.5, 0.5, 0.5], ["Li", "2g", 0, 0.5, 0.2576], ["Mg", "2g", 0, 0.5, 0.7414], ["Hg", "1b", 0.5, 0.5, 0], ["Ga", "1d", 0, 0, 0.5]], "relaxed_in": "r²SCAN", "before_relaxation": {"source": "a calculated one from the Open Quantum Materials Database", "space_group": "P-4m2", "cell": {"a": 4.64, "c": 6.551}, "sites": [["Li", "1a", 0, 0, 0], ["Li", "1c", 0.5, 0.5, 0.5], ["Li", "2g", 0, 0.5, 0.255], ["Mg", "2g", 0, 0.5, 0.7428], ["Hg", "1b", 0.5, 0.5, 0], ["Ga", "1d", 0, 0, 0.5]]}}, "notes_on_the_results": {"notes": ["The formation energy is relative to bcc Li, hcp Mg, solid Hg and α-Ga.", "No moments survive from a start with parallel spins."]}, "run_times": {"relaxation_and_ground_state": ["The learned potential PET-MAD, first guess at the structure, which DFT may not use (8 atoms): 10 s on 4 vCPUs (AMD EPYC).", "Our DFT code, r²SCAN single point, 4 runs (8 atoms): from 11 s (216 k-points, light settings) to 26 s (216 k-points, spin-polarised, light settings) on 4 vCPUs (Intel Xeon), summing to 75 s.", "Our DFT code, r²SCAN relaxation (8 atoms, 256 k-points, 5 steps): 20 s on 4 vCPUs (Intel Xeon).", "Our DFT code, r²SCAN single point with band energies (8 atoms, 288 k-points, bands at 157 k-points): 27 s on 4 vCPUs (Intel Xeon).", "Our DFT code, r²SCAN single point with density of states (8 atoms, 245 k-points, 1,960-point k-mesh for the density of states): 16 s on 4 vCPUs (Intel Xeon).", "Our DFT code, r²SCAN+SOC single point with density of states (8 atoms, 245 k-points, 1,960-point k-mesh for the density of states): 10 s on 16 vCPUs (AMD EPYC).", "Together these used 13 vCPU-minutes."]}}